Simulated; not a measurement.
{"formula": "Y3Fe5O12", "space_group": "Ia-3d", "property": "relaxed structure and formation energy", "method": {"name": "r²SCAN+U (U = 2.5 eV on Fe)", "program": "dft", "known_error": "On oxides and halides with a U in our tests, it missed measured formation enthalpies by 0.03 eV per atom and volumes by 1% on average. Its competing phases and elements may have used any of our builds. Put on one zero, their energies agreed within 0.13 meV per atom in nine of ten, but about one magnetic run in fifty ended in another state."}, "notes": ["A learned potential took the relaxation's first steps, and DFT finished it. No distortion of lower symmetry was looked for, except any that an order of spins or orbitals brings, so the crystal may be unstable against one.", "The hull is built from a list of measured and predicted phases of these elements, in the same method. Most of those were relaxed by a learned potential and then loosely by DFT, which in a few left the potential's cell as it was.", "The energies of the metals with a U, and of O₂, F₂ and Cl₂, each have a shift that is fitted to measured formation enthalpies.", "A label such as Fe1 counts that element's sites, in the structure's order.", "The formation energy is relative to hcp Y (ferromagnetic in r²SCAN, unlike the real metal; the moments lower that metal by about 40 meV per Y atom), Fe's fitted energy and O₂'s fitted energy.", "Our list of phases has no other structure of this formula, so none was compared.", "In our tests on oxides, the gap in r²SCAN with a U missed measured ones by 0.5 eV on average, and was about as often too wide as too narrow.", "r²SCAN+U can choose the wrong magnetic order, or give one to a crystal that really has none."], "structure": {"cell": {"a": 12.394}, "sites": [["Y", "24c", 0.125, 0, 0.25], ["Fe", "16a", 0, 0, 0], ["Fe", "24d", 0.375, 0, 0.25], ["O", "96h", 0.0268, 0.0568, 0.6507]], "relaxed_in": "r²SCAN+U (U = 2.5 eV on Fe)", "before_relaxation": {"source": "a measured one from the Crystallography Open Database", "space_group": "R-3", "cell": {"a": 17.484, "c": 10.69}, "sites": [["Y", "18f", 0.0003, 0.3747, 0.2507], ["Y", "18f", 0.002, 0.873, 0.251], ["Fe", "3a", 0, 0, 0], ["Fe", "3b", 0, 0, 0.5], ["Fe", "9d", 0.5, 0, 0.5], ["Fe", "9e", 0.5, 0, 0], ["Fe", "18f", 0.0393, 0.2047, 0.0827], ["Fe", "18f", 0.04, 0.832, 0.586], ["O", "18f", 0.003, 0.91, 0.616], ["O", "18f", 0.005, 0.094, 0.124], ["O", "18f", 0.0337, 0.2823, 0.3773], ["O", "18f", 0.0367, 0.7533, 0.8823], ["O", "18f", 0.0587, 0.2353, 0.9053], ["O", "18f", 0.0607, 0.8203, 0.4103], ["O", "18f", 0.0723, 0.5527, 0.8527], ["O", "18f", 0.0733, 0.5227, 0.3387]]}}, "values": {"formation_energy_eV_per_atom": -2.583, "energy_above_hull_meV_per_atom": 0, "band_gap_eV": 2.24, "gap_is_direct": false, "least_direct_gap_eV": 2.34, "density_g_per_cm3": 5.15, "volume_Å3_per_atom": 11.9, "magnetic_order": "ferrimagnetic", "kind_of_order_is_decided_in_this_method": true, "net_moment_μB_per_formula_unit": 5.0, "dimensions_of_bonding": 3, "is_polar": false, "nearest_neighbours_Å": {"Fe–O": 1.87, "Y–O": 2.36}, "neighbours": {"Y": "8 O (4 at 2.36 and 4 at 2.44 Å)", "Fe1": "6 O at 2.02 Å [FeO₆ octahedron, angles 84 to 96°]", "Fe2": "4 O at 1.87 Å [FeO₄ tetrahedron, angles 99 to 115°]", "O": "2 Fe at 1.87 and 2.02 Å (126° apart) and 2 Y at 2.36 and 2.44 Å"}, "shortest_distances_of_other_pairs_Å": {"Y–Fe": 3.1, "Fe–Fe": 3.46, "Y–Y": 3.79}, "lowest_mixture_of_other_formulas": [{"formula": "YFeO3", "space_group": "Pnma", "share_of_atoms": 0.75, "formation_energy_eV_per_atom": -2.871, "structure_is_from": "the Materials Project"}, {"formula": "Fe2O3", "space_group": "R-3c", "share_of_atoms": 0.25, "formation_energy_eV_per_atom": -1.703, "structure_is_from": "the Materials Project"}], "energy_above_that_mixture_meV_per_atom": -4}, "measured": ["Measured at an unlisted temperature: a = 12.375 Å (Nakatsuka et al., Acta Crystallographica B, 1995; COD 2101364). The relaxed volume is 0.5% larger. In the measured cell, the relaxed fractional coordinates put every atom within 0.01 Å of its measured place.", "The calculation began from the structure of COD 1521849 (Journal of Magnetism and Magnetic Materials 191, 137, 1999).", "The measured magnetic order is ferrimagnetic, at 10 to 300 K, by inelastic polarised neutron scattering, on a single crystal (Nambu and Shamoto, arXiv:2106.15752, 2021).", "The measured net moment is about 5 μB per formula unit, at 5.5 K, by vibrating-sample magnetometry, on a single crystal (Kikkawa et al., arXiv:1706.07559, 2017).", "The measured Curie temperature is 559 K, on a single crystal (quoted by Dubs et al., arXiv:1911.09400, 2019).", "The measured isotropic Young's modulus is 206 GPa (quoted by Grishin, Nanomaterials, 2022). In a magnet, the spins and their domains can soften a measured modulus.", "The measured isotropic Poisson's ratio is 0.29 (quoted by Golovchanskiy et al., arXiv:1902.07566, 2019).", "The measured hardness is 11.8 GPa, a Vickers hardness, corrected for its variation with load, by microindentation, on the (111) face of a single crystal (Sirdeshmukh et al., Bulletin of Materials Science, 2001).", "The measured Debye temperature is 560 K (quoted by Tachibana et al., Journal of Physics: Condensed Matter, 2025).", "The measured heat capacity is 21.34 J/(K·mol of atoms), at 298 K (quoted by Modi et al., Acta Physica Polonica A, 2016).", "The measured thermal conductivity of the lattice is 7.4 W/(m K) (quoted by Santonocito et al., Scientific Reports, 2024).", "The measured highest Raman-active phonon that isn't an LO mode is 739 cm⁻¹, by polarised Raman scattering, on a single crystal (Olsson et al., arXiv:2103.09038, 2021).", "The measured refractive index is 2.168, for light of 3.0 μm, by minimum deviation, on a single crystal (Johnson and Walton, British Journal of Applied Physics, 1965).", "A real order can be non-collinear, or repeat over a longer distance than any of the few arrangements that are calculated.", "A measured moment includes the orbital part, which a calculation without spin–orbit coupling leaves out.", "Measured: band gap 3.0 eV.", "Measured: band gap 2.8 eV.", "Measured: density 5.169 g/cm³ (garnet).", "Measured: density 5.151 g/cm³ (garnet, ceramic, low-porosity sintered material).", "Measured: density 5166 kg/m³, or 5.166 g/cm³ (garnet).", "Measured: formation enthalpy -4980 kJ/mol (cubic garnet, powder, 298 K, oxide melt drop solution calorimetry).", "Measured: saturation moment per atom 0.25 μB (garnet, single crystal, 5.5 K, vibrating sample magnetometry).", "Measured: saturation moment per atom 0.25 μB (garnet, 0 K).", "Measured: saturation moment per atom 0.242 μB (garnet, 0 K, ponderomotive).", "Measured: volume 11.84 Å³/atom (diffraction).", "Measured: volume 11.79 Å³/atom (diffraction)."], "notes_on_the_results": {"notes": ["The crystal's relaxation began in space group R-3 with 80 atoms in the primitive cell, and ended within 0.03 Å of the higher symmetry of space group Ia-3d.", "Through its 8 O, Y shares edges with 4 Y and 6 Fe, and corners with 4 Fe. Through its 6 O, Fe1 shares edges with 6 Y, and corners with 6 Fe (Fe–O–Fe 126°). Through its 4 O, Fe2 shares edges with 2 Y, and corners with 4 Y and 4 Fe (Fe–O–Fe 126°).", "The relaxed crystal is itself among the listed phases, one from the Materials Project, and the Materials Project or the COD lists a sample in its space group.", "Occupations of the d shells' natural orbitals, out of 1 for each spin, with U = 2.5 eV on Fe: Fe1, majority 1.00 × 3, 0.99 × 2 and minority 0.27 × 2, 0.09 × 3; Fe2, majority 1.00, 0.99 × 4 and minority 0.23 × 2, 0.19, 0.14, 0.12.", "The band gap runs from the top of the valence bands at Γ in the majority spin to the bottom of the conduction bands at Γ in the other. The least direct gap within one spin lies at Γ."]}, "run_times": {"relaxation_and_ground_state": ["The learned potential PET-OMat, first guess at the structure, which DFT may not use (80 atoms): 20 s on 4 vCPUs (Intel Xeon).", "r²SCAN+U single point, 75 runs: from 7 s (80 atoms, 3×3×3 k-mesh, light settings) to 3.6 min (80 atoms, 3×3×3 k-mesh, spin-polarised, light settings) on 16 vCPUs, summing to 72 min.", "r²SCAN+U relaxation, 3 runs (80 atoms, spin-polarised): from 56 s (54 k-points, 2 steps) to 2.1 min (3×3×3 k-mesh, 7 steps) on 16 vCPUs (Intel Xeon), summing to 5.1 min.", "r²SCAN+U single point (80 atoms, 3×3×3 k-mesh, spin-polarised): 7.9 min on 16 vCPUs (AMD EPYC).", "r²SCAN+U single point with band energies, 3 runs (80 atoms, 4×4×4 k-mesh, spin-polarised): from 34 s (bands at 8 k-points) to 52 s (bands at 2 k-points) on 16 vCPUs, summing to 2.0 min.", "Together these used 23 vCPU-hours."]}}